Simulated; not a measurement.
{"formula": "BiCuS3", "space_group": "Pnma", "property": "effective masses", "method": {"name": "r²SCAN without spin–orbit coupling or phonons, as the bare bands' conductivity masses, averaged over each edge's carriers at 300 K", "program": "The DFT code and BoltzTraP2 26.3.1", "known_error": "In our tests on two lead chalcogenides, of whose gaps spin–orbit coupling takes much, masses without it were about four times the measured ones or more."}, "notes": ["A carrier's mass is the harmonic mean over directions.", "The distance to the next band is the least at one k-point, among the states within 0.1 eV of the edge.", "Coordinates of k are in the reciprocal axes of the conventional cell.", "The remaining notes are on the crystal's structure and ground state.", "The ground state's two gaps alone don't show whether spin–orbit coupling has inverted the bands.", "r²SCAN puts Cu's and Ag's filled d levels too high, so such a compound's gap is typically 0.6 to 1.1 eV too narrow, and can close.", "With spin–orbit coupling a gap in r²SCAN is usually too narrow, unless the bands are inverted, so it needn't be nearer the real one than the gap without."], "caution": "Some of these results are doubtful; see the notes after them.", "values": {"electron_mass_mₑ": 0.31, "electron_masses_by_direction_mₑ": {"along b": 0.11, "along a": 2.7, "along c": 2.9}, "electron_density_of_states_mass_mₑ": 2.4, "effective_density_of_conduction_states_at_300_K_per_cm3": 9.5e+19, "conduction_bottom_at": "near k = (0.33, 0, 0.33)", "distance_to_the_next_conduction_band_eV": 0.0, "hole_mass_mₑ": 0.21, "hole_masses_by_direction_mₑ": {"along b": 0.16, "along c": 0.18, "along a": 0.5}, "hole_density_of_states_mass_mₑ": 0.22, "effective_density_of_valence_states_at_300_K_per_cm3": 2.6e+18, "valence_top_at": "Γ", "distance_to_the_next_valence_band_eV": 0.27}, "structure": {"cell": {"a": 6.484, "b": 10.592, "c": 6.609}, "sites": [["Bi", "4a", 0, 0, 0], ["Cu", "4c", 0.1889, 0.25, 0.3977], ["S", "4c", 0.0471, 0.25, 0.0874], ["S", "8d", 0.08, 0.0699, 0.5824]], "relaxed_in": "r²SCAN", "starting_structure": "a calculated one from the Alexandria database"}, "ground_state": {"method": "r²SCAN", "program": "dft", "energy_above_hull_meV_per_atom": 108, "magnetic_order": "none"}, "notes_on_the_results": {"notes": ["Spin–orbit coupling, which is left out, takes much of HSE06's gap, so the real masses may be far from these, and even several times lighter.", "HSE06 puts the conduction bottom at zone-boundary point k = (0.5, 0, 0.5), so the electrons' masses may differ from these.", "Spin–orbit coupling may invert these bands, which would make these masses false."]}, "run_times": {"this_property": ["r²SCAN single point with band energies, 6 runs (20 atoms, 75 k-points): from 14 s (bands at 30 k-points) to 47 s (bands at 320 k-points) on 16 vCPUs (AMD EPYC), summing to 3.3 min.", "r²SCAN single point with band energies (20 atoms, 75 k-points, bands at 1 k-point): 20 s on 4 vCPUs (AMD EPYC).", "BoltzTraP2, band interpolation and Boltzmann transport (20 atoms, 9 bands, 679 irreducible k-points): 15 s on 4 vCPUs (AMD EPYC).", "Together these used 56 vCPU-minutes."]}}